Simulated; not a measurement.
{"formula": "Y2Mo3O12", "space_group": "Pba2", "property": "electric field gradients and quadrupole couplings", "method": {"name": "r²SCAN", "program": "dft", "known_error": "In our tests on 74 crystals, 83 quadrupole couplings of various elements lay typically 10% from the measured ones, and within 25% four times in five, though small ones can be far off."}, "notes": ["The gradients are for atoms at rest. Vzz is the tensor's principal value of largest size. A coupling is the size of eQVzz/h, for the isotope's tabulated quadrupole moment Q (Stone, IAEA, INDC(NDS)-0833, 2021). A site's number counts its element's sites in the structure's order.", "The remaining notes are on the crystal's structure and ground state.", "A real form can lie above another if it is made at high pressure or temperature. DFT can also misrank two forms, as r²SCAN puts rutile above anatase, and hcp Co above bcc.", "In a wide-gap oxide of Ti, V, Nb, Ta, Mo or W, the gap in r²SCAN is typically 0 to 15% below the measured edge of absorption, by our tests."], "caution": "Some of these results are doubtful; see the notes after them.", "structure": {"cell": {"a": 10.319, "b": 10.353, "c": 10.601}, "sites": [["Y", "4c", 0.0067, 0.1876, 0], ["Y", "4c", 0.1878, 0.5038, 0.4744], ["Mo", "4c", 0.0026, 0.7937, 0.38], ["Mo", "4c", 0.205, 0.5119, 0.0936], ["Mo", "4c", 0.2422, 0.7563, 0.7368], ["O", "4c", 0.0065, 0.3726, 0.4284], ["O", "4c", 0.0224, 0.1951, 0.2166], ["O", "4c", 0.1188, 0.1168, 0.4566], ["O", "4c", 0.1141, 0.3854, 0.0278], ["O", "4c", 0.122, 0.8291, 0.8306], ["O", "4c", 0.1279, 0.9945, 0.0476], ["O", "4c", 0.1446, 0.1807, 0.837], ["O", "4c", 0.1546, 0.665, 0.0419], ["O", "4c", 0.1589, 0.8475, 0.4185], ["O", "4c", 0.1695, 0.6421, 0.6363], ["O", "4c", 0.1823, 0.3746, 0.6427], ["O", "4c", 0.1921, 0.5105, 0.2583]], "relaxed_in": "r²SCAN", "starting_structure": "a measured one from the Crystallography Open Database"}, "values": {"sites": {"Y1": {"Vzz_1e21_V_per_m2": -6.02, "asymmetry": 0.15}, "Y2": {"Vzz_1e21_V_per_m2": -6.36, "asymmetry": 0.26}, "Mo1": {"Vzz_1e21_V_per_m2": 2.5, "asymmetry": 0.45, "isotope": "95Mo", "quadrupole_coupling_size_MHz": 1.33, "highest_NQR_line_MHz": 0.384}, "Mo2": {"Vzz_1e21_V_per_m2": -3.35, "asymmetry": 0.91, "isotope": "95Mo", "quadrupole_coupling_size_MHz": 1.78, "highest_NQR_line_MHz": 0.477}, "Mo3": {"Vzz_1e21_V_per_m2": -2.7, "asymmetry": 0.03, "isotope": "95Mo", "quadrupole_coupling_size_MHz": 1.44, "highest_NQR_line_MHz": 0.431}, "O1": {"Vzz_1e21_V_per_m2": 3.13, "asymmetry": 0.94, "Vzz_axis": "towards a neighbouring Mo", "isotope": "17O", "quadrupole_coupling_size_MHz": 1.94, "highest_NQR_line_MHz": 0.518}, "O2": {"Vzz_1e21_V_per_m2": 2.34, "asymmetry": 0.33, "Vzz_axis": "towards a neighbouring Mo", "isotope": "17O", "quadrupole_coupling_size_MHz": 1.45, "highest_NQR_line_MHz": 0.426}, "O3": {"Vzz_1e21_V_per_m2": 2.28, "asymmetry": 0.48, "Vzz_axis": "towards a neighbouring Mo", "isotope": "17O", "quadrupole_coupling_size_MHz": 1.41, "highest_NQR_line_MHz": 0.407}, "O4": {"Vzz_1e21_V_per_m2": 2.38, "asymmetry": 0.38, "Vzz_axis": "towards a neighbouring Mo", "isotope": "17O", "quadrupole_coupling_size_MHz": 1.47, "highest_NQR_line_MHz": 0.43}, "O5": {"Vzz_1e21_V_per_m2": 2.54, "asymmetry": 0.27, "Vzz_axis": "towards a neighbouring Mo", "isotope": "17O", "quadrupole_coupling_size_MHz": 1.57, "highest_NQR_line_MHz": 0.464}, "O6": {"Vzz_1e21_V_per_m2": 3.07, "asymmetry": 0.97, "isotope": "17O", "quadrupole_coupling_size_MHz": 1.9, "highest_NQR_line_MHz": 0.506}, "O7": {"Vzz_1e21_V_per_m2": 2.61, "asymmetry": 0.3, "Vzz_axis": "towards a neighbouring Mo", "isotope": "17O", "quadrupole_coupling_size_MHz": 1.62, "highest_NQR_line_MHz": 0.477}, "O8": {"Vzz_1e21_V_per_m2": 2.43, "asymmetry": 0.78, "Vzz_axis": "towards a neighbouring Mo", "isotope": "17O", "quadrupole_coupling_size_MHz": 1.5, "highest_NQR_line_MHz": 0.412}, "O9": {"Vzz_1e21_V_per_m2": 2.38, "asymmetry": 0.71, "Vzz_axis": "towards a neighbouring Mo", "isotope": "17O", "quadrupole_coupling_size_MHz": 1.47, "highest_NQR_line_MHz": 0.409}, "O10": {"Vzz_1e21_V_per_m2": 2.6, "asymmetry": 0.16, "Vzz_axis": "towards a neighbouring Mo", "isotope": "17O", "quadrupole_coupling_size_MHz": 1.61, "highest_NQR_line_MHz": 0.479}, "O11": {"Vzz_1e21_V_per_m2": 2.52, "asymmetry": 0.31, "Vzz_axis": "towards a neighbouring Mo", "isotope": "17O", "quadrupole_coupling_size_MHz": 1.56, "highest_NQR_line_MHz": 0.459}, "O12": {"Vzz_1e21_V_per_m2": 2.35, "asymmetry": 0.35, "Vzz_axis": "towards a neighbouring Mo", "isotope": "17O", "quadrupole_coupling_size_MHz": 1.46, "highest_NQR_line_MHz": 0.427}}}, "ground_state": {"method": "r²SCAN", "program": "dft", "energy_above_hull_meV_per_atom": 7, "magnetic_order": "none"}, "notes_on_the_results": {"notes": ["By Löwdin's projections, O1's p orbital along the axis of Vzz holds 1.55 electrons, and the two across it 1.67 each on average; O6's p orbital along the axis of Vzz holds 1.55 electrons, and the two across it 1.67 each on average; O7's p orbital along the axis of Vzz holds 1.54 electrons, and the two across it 1.65 each on average. These counts move charge from anions to cations, so they compare only between sites with like neighbours, and to about 0.03 electron. In our tests an imbalance of under 0.2 electron followed the gradient poorly.", "Where the asymmetry is near 1, Vzz's sign and axis say little.", "The remaining notes are on the crystal's structure and ground state.", "The crystal lies 7 meV per atom above another structure of this formula, one built by analogy with a form of Sm₂Mo₃O₁₂, in space group C2/c."]}, "run_times": {"this_property": ["r²SCAN single point with electric field gradients (68 atoms, 36 k-points): 48 s on 16 vCPUs (AMD EPYC).", "r²SCAN single point (68 atoms, 36 k-points): 54 s on 16 vCPUs (AMD EPYC).", "Together these used 27 vCPU-minutes."]}}